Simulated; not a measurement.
{"formula": "Ga2SnTe", "space_group": "I-42d", "property": "second-order optical susceptibility", "method": {"name": "r²SCAN perturbation theory to third order, for the electrons at low frequency with the ions held, on the structure from r²SCAN+rVV10", "program": "The DFT code, with our own scripts for the figures over directions", "known_error": "The error of these figures isn't known, since our tests against measurement counted no such run."}, "notes": ["The response has local fields but no excitons, and keeps r²SCAN's own gap, which is about 0.4 eV on its k-mesh, though a mesh can miss the band edges.", "A direction in square brackets is a lattice vector's.", "If spin–orbit coupling, which this response leaves out, makes the real gap narrower than r²SCAN's is without it, the electrons' response is probably larger, and if it closes or inverts the gap these values don't hold.", "The remaining notes are on the crystal's structure and ground state.", "The ground state's two gaps alone don't show whether spin–orbit coupling has inverted the bands.", "With spin–orbit coupling a gap in r²SCAN+rVV10 is usually too narrow, unless the bands are inverted, so it needn't be nearer the real one than the gap without."], "caution": "Some of these results are doubtful; see the notes after them.", "structure": {"cell": {"a": 6.16, "c": 12.425}, "sites": [["Ga", "8d", 0.2319, 0.25, 0.125], ["Sn", "4a", 0, 0, 0], ["Te", "4b", 0, 0, 0.5]], "relaxed_in": "r²SCAN+rVV10", "starting_structure": "a calculated one from the Alexandria database"}, "values": {"powder_d_pm_per_V": null, "largest_d_with_pump_and_harmonic_polarised_alike_pm_per_V": null}, "ground_state": {"method": "r²SCAN+rVV10", "program": "dft", "energy_above_hull_meV_per_atom": 41, "magnetic_order": "none"}, "notes_on_the_results": {"notes": ["This run failed a check, so its figures are only in these notes, as calculated, and aren't given as values. In r²SCAN+rVV10 the least direct gap is only 0.38 eV, under our limit of 0.7 eV, below which a response of third order depends strongly on the gap, and may not be converged.", "d = χ⁽²⁾/2 in pm/V, with x, y and z along a, b and c: d₁₄ = −536, and symmetry gives the rest.", "Kurtz and Perry's root mean square over orientations, as for a powder, is 453 pm/V. With the pump and its harmonic polarised alike, d reaches 619 pm/V, along [221].", "The electrons' refractive index at low frequency is 3.998 for light polarised across c and 4.093 along it. Miller's ratio, the powder's d over the cube of the mean susceptibility of 15.2, is 0.128 pm/V. The run bounds its own numerical error at 1.47 pm/V in an entry of d.", "The remaining notes are on the crystal's structure and ground state.", "In r²SCAN+rVV10, a gap as narrow as this crystal's is often half the real one, or less."]}, "run_times": {"this_property": ["r²SCAN DFPT Raman tensors and χ⁽²⁾ with their ground state (8 atoms, 4×4×4 k-mesh, 9×9×9 k-mesh for the density and further k-points of its own for the field's response): 24 min on 16 vCPUs (AMD EPYC)."]}}